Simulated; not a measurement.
{"formula": "Na2InAcI6", "space_group": "R3", "property": "relaxed structure and formation energy", "method": {"name": "r²SCAN+rVV10", "program": "our DFT code", "known_error": "On compounds with a large volume per atom in our tests, it missed measured formation enthalpies by 0.06 eV per atom and volumes by 1.7% on average."}, "notes": ["A learned potential took the relaxation's first steps, and DFT finished it. No distortion of lower symmetry was looked for, except any that an order of spins or orbitals brings, so the crystal may be unstable against one.", "The values with spin–orbit coupling rest on a further run, with no atom moved. All the others leave it out. In our tests on six compounds, our DFT code and VASP differed by 0.01 eV per atom on average in the coupling's effect on the formation energy.", "The hull is built from a list of measured and predicted phases of these elements, in the same method. Most of those were relaxed by a learned potential and then loosely by DFT, which in a few left the potential's cell as it was.", "A label such as Na1 counts that element's sites, in the structure's order.", "The formation energy is relative to bcc Na, fcc In, fcc Ac and solid I₂.", "Our list of phases has no other structure of this formula, so none was compared.", "Actinium has no stable isotope, so this crystal is radioactive.", "The gap of a halide in r²SCAN+rVV10 is typically 25 to 35% too narrow, by our tests.", "With spin–orbit coupling a gap in r²SCAN+rVV10 is usually too narrow, so it needn't be nearer the real one than the gap without."], "structure": {"cell": {"a": 8.16, "c": 22.147}, "sites": [["Na", "3a", 0, 0, 0], ["Na", "3a", 0, 0, 0.4918], ["In", "3a", 0, 0, 0.1932], ["Ac", "3a", 0, 0, 0.6819], ["I", "9b", 0.0121, 0.3233, 0.0863], ["I", "9b", 0.0072, 0.6207, 0.2524]], "relaxed_in": "r²SCAN+rVV10", "before_relaxation": {"source": "a calculated one from the Alexandria database", "space_group": "R3", "cell": {"a": 8.323, "c": 22.776}, "sites": [["Na", "3a", 0, 0, 0], ["Na", "3a", 0, 0, 0.4925], ["In", "3a", 0, 0, 0.1922], ["Ac", "3a", 0, 0, 0.6828], ["I", "9b", 0.003, 0.3202, 0.0872], ["I", "9b", 0.0155, 0.6305, 0.256]]}}, "values": {"formation_energy_eV_per_atom": -1.36, "energy_above_hull_meV_per_atom": 71, "cohesive_energy_eV_per_atom": 3.11, "band_gap_eV": 3.2, "gap_is_direct": false, "least_direct_gap_eV": 3.34, "density_g_per_cm3": 4.48, "volume_Å3_per_atom": 42.57, "magnetic_order": "none", "formation_energy_with_spin_orbit_eV_per_atom": -1.344, "band_gap_with_spin_orbit_eV": 3.07, "least_direct_gap_with_spin_orbit_eV": 3.2, "dimensions_of_bonding": 3, "is_polar": true, "nearest_neighbours_Å": {"Na–I": 3.15, "Ac–I": 3.27, "In–I": 3.39}, "neighbours": {"Na1": "6 I (3 at 3.15 and 3 at 3.22 Å) [NaI₆ octahedron, angles 87 to 94°]", "Na2": "6 I (3 at 3.15 and 3 at 3.25 Å) [NaI₆ octahedron, angles 83 to 97°]", "In": "6 I (3 at 3.39 and 3 at 3.51 Å) [InI₆ octahedron, angles 79 to 106°]", "Ac": "6 I (3 at 3.27 and 3 at 3.28 Å) [AcI₆ octahedron, angles 82 to 99°]", "I1": "2 Na at 3.15 and 3.22 Å, 1 Ac at 3.27 Å and 1 In at 3.51 Å", "I2": "2 Na at 3.15 and 3.25 Å, 1 Ac at 3.28 Å and 1 In at 3.39 Å"}, "lowest_mixture_of_other_formulas": [{"formula": "AcI3", "space_group": "P6_3/m", "share_of_atoms": 0.4, "formation_energy_eV_per_atom": -1.845, "structure_is_by_analogy": true}, {"formula": "NaI", "space_group": "Fm-3m", "share_of_atoms": 0.4, "formation_energy_eV_per_atom": -1.472, "structure_is_from": "the Materials Project"}, {"formula": "InI", "space_group": "Cmcm", "share_of_atoms": 0.2, "formation_energy_eV_per_atom": -0.522, "structure_is_from": "the Materials Project"}], "energy_above_that_mixture_meV_per_atom": 71}, "notes_on_the_results": {"notes": ["Through its 6 I, Na1 shares a face with 1 In, edges with 3 Ac, and corners with 6 Na (Na–I–Na 134 to 145°) and 3 In. Through its 6 I, Na2 shares a face with 1 Ac, edges with 3 In, and corners with 6 Na (Na–I–Na 134 to 145°) and 3 Ac. Through its 6 I, In shares a face with 1 Na, edges with 3 Na, and corners with 3 Na and 6 Ac. Through its 6 I, Ac shares a face with 1 Na, edges with 3 Na, and corners with 3 Na and 6 In.", "No moments survive from a start with parallel spins.", "The band gap is indirect, from the zone-boundary point k = (0, 0, 1.5) to a point near k = (0.19, 0.42, 0.04). The least direct gap lies at a point near k = (0.44, −0.08, 0.27). Here k is in the reciprocal axes of the conventional cell."]}, "run_times": {"relaxation_and_ground_state": ["The learned potential PET-MAD, first guess at the structure, which DFT may not use (10 atoms): 14 s on 4 vCPUs (Intel Xeon).", "Our DFT code, r²SCAN+rVV10 single point, 2 runs (10 atoms): 1.8 min (16 k-points) and 2.8 min (25 k-points, spin-polarised) on 4 vCPUs (Intel Xeon).", "Our DFT code, r²SCAN+rVV10 relaxation (10 atoms, 25 k-points, 11 steps): 15 min on 4 vCPUs (Intel Xeon).", "Our DFT code, r²SCAN+rVV10 relaxation (10 atoms, 98 k-points, 2 steps): 62 s on 16 vCPUs (Intel Xeon).", "Our DFT code, r²SCAN+rVV10 single point with band energies, 3 runs (10 atoms, 25 k-points): from 49 s (bands at 44 k-points) to 57 s (bands at 45 k-points) on 16 vCPUs (Intel Xeon), summing to 2.6 min.", "Our DFT code, r²SCAN+rVV10+SOC single point with band energies, 2 runs (10 atoms, 16 k-points): 62 s (bands at 11 k-points) and 17 min (with a search for the band edges over many further k-points) on 16 vCPUs (Intel Xeon).", "Together these used 7.2 vCPU-hours."]}}